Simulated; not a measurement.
{"formula": "ZrCu2Cd", "space_group": "Fm-3m", "property": "plasma frequency and Fermi velocity", "method": {"name": "r²SCAN", "program": "The DFT code and BoltzTraP2 26.3.1", "known_error": "In our tests on 28 metals, its plasma frequencies missed the measured ones by 13% in the median and were mostly too high, most of all in the magnets Fe and FeSn, at 1.7 and 2.6 times the measured."}, "notes": ["BoltzTraP2 interpolated the bands from 286 irreducible k-points. The sums over the Fermi surface are at 300 K, without spin–orbit coupling. The plasma frequency is Drude's, unscreened. All electrons are taken to have one mean free path λ, which isn't calculated. Correlations that make electrons heavier are left out."], "structure": {"cell": {"a": 6.351}, "sites": [["Zr", "4a", 0, 0, 0], ["Cu", "8c", 0.25, 0.25, 0.25], ["Cd", "4b", 0.5, 0.5, 0.5]], "relaxed_in": "r²SCAN", "starting_structure": "a calculated one from the Materials Project"}, "values": {"plasma_frequency_eV": 4.32, "rms_fermi_velocity_1e5_m_per_s": 5.85, "resistivity_times_mean_free_path_1e-16_ohm_m2": 15.9}, "ground_state": {"method": "r²SCAN", "program": "dft", "energy_above_hull_meV_per_atom": 2, "magnetic_order": "none"}, "run_times": {"this_property": ["r²SCAN single point with band energies, 5 runs (4 atoms, 9×9×9 k-mesh): from 6 s (bands at 56 k-points) to 11 s (bands at 320 k-points) on 4 vCPUs (AMD EPYC), summing to 41 s.", "BoltzTraP2, band interpolation and Boltzmann transport, 3 runs (4 atoms, 4 bands): from 7 s (120 irreducible k-points) to 9 s (56 irreducible k-points) on 4 vCPUs (Intel Xeon), summing to 24 s.", "Together these used 4.3 vCPU-minutes."]}}